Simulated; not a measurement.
{"formula": "TiVAs", "space_group": "Pnma", "property": "relaxed structure and formation energy", "method": {"name": "r²SCAN", "program": "dft", "known_error": "On compounds other than oxides and halides in our tests, it missed measured formation enthalpies by 0.06 eV per atom and volumes by 1.6% on average. Its competing phases and elements may have used any of our builds. Put on one zero, their energies agreed within 0.13 meV per atom in nine of ten, but about one magnetic run in fifty ended in another state."}, "notes": ["A learned potential took the relaxation's first steps, and DFT finished it. No distortion of lower symmetry was looked for, except any that an order of spins or orbitals brings, so the crystal may be unstable against one.", "The hull is built from a list of measured and predicted phases of these elements, in the same method. Most of those were relaxed by a learned potential and then loosely by DFT, which in a few left the potential's cell as it was.", "In our tests the cohesive energies of 22 transition metals missed by 0.4 eV per atom on average, and a compound carries its elements' errors in proportion.", "The states at the Fermi level are averaged over about 0.1 eV.", "The formation energy is relative to ω-Ti (lower in r²SCAN than its usual form), bcc V and black As (not its usual form)."], "values": {"formation_energy_eV_per_atom": -0.876, "energy_above_hull_meV_per_atom": 0, "cohesive_energy_eV_per_atom": 4.95, "band_gap_eV": 0.0, "states_at_fermi_level_per_eV_per_atom": 0.46, "unenhanced_sommerfeld_coefficient_mJ_per_K2_per_mol_of_atoms": 1.08, "density_g_per_cm3": 6.55, "volume_Å3_per_atom": 14.69, "magnetic_order": "none", "dimensions_of_bonding": 3, "is_polar": false, "nearest_neighbours_Å": {"V–As": 2.46, "Ti–As": 2.6}, "neighbours": {"Ti": "5 As (2 at 2.60, 2 at 2.64 and 1 at 2.74 Å), 6 V at 2.83 to 3.28 Å and 6 Ti (2 at 3.22, 2 at 3.44 and 2 at 3.50 Å)", "V": "4 As (2 at 2.46, 1 at 2.50 and 1 at 2.57 Å), 2 V at 2.57 Å and 6 Ti at 2.83 to 3.28 Å", "As": "4 V (2 at 2.46, 1 at 2.50 and 1 at 2.57 Å) and 5 Ti (2 at 2.60, 2 at 2.64 and 1 at 2.74 Å)"}, "lowest_mixture_of_other_formulas": [{"formula": "Ti3As2", "space_group": "Pnma", "share_of_atoms": 0.556, "formation_energy_eV_per_atom": -1.021, "structure_is_by_analogy": true}, {"formula": "V3As", "space_group": "Pm-3n", "share_of_atoms": 0.444, "formation_energy_eV_per_atom": -0.527, "structure_is_from": "the Materials Project"}], "energy_above_that_mixture_meV_per_atom": -75}, "structure": {"cell": {"a": 6.502, "b": 3.437, "c": 7.889}, "sites": [["Ti", "4c", 0.0522, 0.25, 0.1671], ["V", "4c", 0.1289, 0.25, 0.5583], ["As", "4c", 0.2467, 0.25, 0.8596]], "relaxed_in": "r²SCAN", "before_relaxation": {"source": "a calculated one from the Open Quantum Materials Database", "space_group": "Pnma", "cell": {"a": 6.544, "b": 3.428, "c": 7.913}, "sites": [["Ti", "4c", 0.0504, 0.25, 0.1674], ["V", "4c", 0.1281, 0.25, 0.559], ["As", "4c", 0.2474, 0.25, 0.8598]]}}, "notes_on_the_results": {"notes": ["Through its 5 As, Ti shares edges with 6 Ti and 6 V, and corners with 8 Ti (Ti–As–Ti 138 to 139°) and 8 V. Through its 4 As, V shares edges with 6 Ti and 2 V, and corners with 8 Ti and 8 V (V–As–V 88 to 135°).", "Learned potentials relaxed some other structures of this formula and put them higher, and DFT didn't calculate them. The nearest is in space group P-62m, and is estimated to lie about 70 meV per atom higher.", "The relaxed crystal is itself among the listed phases, one built by analogy with a form of TiVP.", "No lower state came from starting with parallel or opposed spins."]}, "run_times": {"relaxation_and_ground_state": ["The learned potential PET-OMat, first guess at the structure, which DFT may not use (12 atoms): 10 s on 4 vCPUs (AMD EPYC).", "r²SCAN single point, 8 runs (12 atoms): from 10 s (180 k-points, light settings) to 43 s (200 k-points, spin-polarised, light settings) on 4 vCPUs (AMD EPYC), summing to 2.9 min.", "r²SCAN single point, 4 runs: from 10 s (12 atoms, 540 k-points) to 18 s (24 atoms, 90 k-points, spin-polarised, light settings) on 16 vCPUs, summing to 55 s.", "r²SCAN relaxation (12 atoms, 216 k-points, 6 steps): 11 s on 16 vCPUs (AMD EPYC).", "r²SCAN single point with band energies (12 atoms, 270 k-points, bands at 232 k-points): 11 s on 16 vCPUs (AMD EPYC).", "Together these used 33 vCPU-minutes."]}}